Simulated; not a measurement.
{"step": "CpH* → (Cp)* + H*", "abbreviations": {"CpH": "cyclopentadiene, C5H6", "Cp": "cyclopentadienyl, C5H5"}, "face": "CoSi₂(110)", "about": "Part of a network of reactions for the thermal atomic layer deposition of CoSi2 on itself. The slab was cut from the crystal at rev-vdW-DF2's lattice (a = 5.349 Å), and is 7.6 Å thick, with its lowest 60% of atoms held and Co and Si outermost. In rev-vdW-DF2 its surface energy is 16% above that of the lowest face that was tried, (111), at chemical potentials midway between those of the film's equilibria with its two neighbouring solids. In rev-vdW-DF2's tests of this slab with Cl, CO and an adatom, a finer k-mesh than the energies' moved an energy of adsorption by up to 0.03 eV (1.8%), a wider cell (where the site was the same) by 0.02 eV (1.3%), and more held layers by 0.03 eV (1.8%), where the percentages are of those energies' mean size.", "method": "Plane-wave PAW DFT in our DFT code. rev-vdW-DF2 made the structures and vibrations, from starts that learned potentials proposed, and r²SCAN+rVV10, optB88-vdW and RPBE are single points on those structures. optB88-vdW is close kin to rev-vdW-DF2, so their agreement shows little, and RPBE has no dispersion, so it binds large fragments too weakly. A star marks what is adsorbed. Each fragment is alone in its cell on a clean face, where a film that grows is crowded and rough. Energies are electronic, with no zero-point energy unless they say so. The slab is Co30Si60, with its lowest 54 atoms held, in a cell of 1.21 nm² by 25 Å, with a dipole correction. Its k-mesh is 2×2 shifted for structures and 3×3 shifted for energies, which are extrapolated from a Gaussian smearing of 0.2 eV. Each energy had a search for lower electronic states. rev-vdW-DF2's also tested for a magnet, and the other methods have spin only where it found one. Wavenumbers are with the slab held still, so by the reduced mass the stretch of a bond to one of its atoms is too low, by up to about half where that atom is much the lighter. Reactants and products are each at their lowest found, and apart, from runs that aren't among those timed here. Free molecules and solids were relaxed in rev-vdW-DF2 too, in cells and meshes of their own, and each method has one cutoff for them and the slab. Atoms count as bonded within 1.22 times the sum of their covalent radii plus 0.1 Å, and hollows of different stacking aren't told apart.", "search": "The learned potential PET-MAD began 18 scans and 40 guesses with the bonds half made, and refined the lowest, which it also tried at 24 other places. Another learned potential climbed from 32 copies of the lowest tops. DFT tried 2 of the lowest paths, and a lower one may exist. Moves between sites and conformers are taken to be faster than the step. One calculator jumped between all these structures, which is the likely cause of any warning on its trajectory's energy.", "known_errors": ["Against 15 barriers of small molecules on Ru, Rh, Ir and NiAl, derived from measurements (three are those of functionals that match molecular beams, one of them RPBE), the mean absolute error was 0.41 eV (46% of the mean size) in rev-vdW-DF2, 0.50 (55%) in r²SCAN+rVV10, 0.35 (39%) in optB88-vdW and 0.16 (18%) in RPBE. On average rev-vdW-DF2 put the 7 from the gas 0.56 eV (77%) too low, the 5 splittings on the surface 0.29 eV (31%) too low and the 3 recombinations 0.28 eV (22%) too high. In rev-vdW-DF2, 29 differences between them of over 0.2 eV (0.87 on average) were 58% off, and 86% had the right sign. So rev-vdW-DF2 missed our pass mark (0.2 eV and 25%, with differences under 50% off and 85% right in sign). RPBE met it. Trends between faces are barely tested. No measured case had a halogen, a precursor or a large ligand, or was on Mo or a silicide.", "A random 162 steps were searched again on PET-MAD alone, about three times as hard and from another seed. In rev-vdW-DF2 its top was over 0.1 eV lower (about 14% of a typical barrier) in 24, and that much higher in 11. Only 10 of the lower ones were converged saddles that lead to the products, and those were at most 0.5 eV lower.", "As a test of the program alone, VASP made r²SCAN+rVV10 single points on the same structures for 1099 steps of smaller fragments without spin. Its barriers differed from our DFT code's by a mean 0.004 eV (0.6% of their mean size), and by at most 0.03."], "outcome": "The top is a saddle that was converged on DFT's forces, with a negative curvature along its mode. DFT relaxations from its two sides gave the structures before and after it. Those could stop at 0.05 eV/Å, so either may be a shelf and no true minimum.", "top_above_the_reactants_eV": {"rev-vdW-DF2": 0.86, "r²SCAN+rVV10": 0.87, "optB88-vdW": 0.9, "RPBE": 1.11, "range": "0.25 eV, 27% of their mean size (0.04 eV without RPBE)"}, "top_above_the_free_molecule_eV": {"rev-vdW-DF2": -0.72, "r²SCAN+rVV10": -1.03, "optB88-vdW": -0.61, "RPBE": 0.7, "range": "1.73 eV, 226% of their mean size (0.42 eV without RPBE)", "signs": "differ, but only by RPBE's"}, "reaction_energy_eV": {"rev-vdW-DF2": 0.21, "r²SCAN+rVV10": 0.19, "optB88-vdW": 0.21, "RPBE": 0.32, "range": "0.13 eV, 56% of their mean size (0.02 eV without RPBE)", "signs": "agree"}, "rates": {"about": "By transition-state theory, at kT/h over the highest in free energy of the top and the two sides, with no tunnelling, diffusion or count of equivalent paths. Where two fragments meet, a constant is per site, and is to be multiplied by both coverages. The adsorbate's atoms vibrate harmonically on a rigid slab, with imaginary modes and those under 50 cm⁻¹ raised to that, which understates the entropy of what is loosely bound.", "°C": [200, 300, 400], "forward": {"rev-vdW-DF2_zero_point_change_to_the_top_eV": -0.16, "rev-vdW-DF2_prefactor_over_the_top_at_300_°C_per_s": "3.3e+12", "log10_rate_constant_per_s": {"rev-vdW-DF2": [4.9, 6.3, 7.3], "r²SCAN+rVV10": [4.9, 6.3, 7.2], "optB88-vdW": [4.5, 6.0, 7.0], "RPBE": [2.3, 4.2, 5.4], "range": [2.6, 2.1, 1.9], "range_without_RPBE": [0.4, 0.3, 0.3]}}, "backward": {"rev-vdW-DF2_zero_point_change_to_the_top_eV": -0.02, "rev-vdW-DF2_prefactor_over_the_top_at_300_°C_per_s": "1.0e+13", "log10_rate_constant_per_s": {"rev-vdW-DF2": [6.3, 7.5, 8.4], "r²SCAN+rVV10": [6.0, 7.3, 8.2], "optB88-vdW": [5.9, 7.2, 8.1], "RPBE": [4.8, 6.3, 7.3], "range": [1.5, 1.2, 1.1], "range_without_RPBE": [0.4, 0.3, 0.3]}}, "from_the_gas": {"about": "Of an ideal gas that is trapped at every collision, and then either leaves or takes this step, on 15 sites a nm².", "collisions_per_site_and_s_at_10_Pa": [9900.0, 9000.0, 8300.0], "log10_chance_per_collision": {"rev-vdW-DF2": [0.0, 0.0, -0.2], "r²SCAN+rVV10": [0.0, 0.0, 0.0], "optB88-vdW": [0.0, -0.2, -0.8], "RPBE": [-12.6, -11.4, -10.5], "range": [12.6, 11.4, 10.5], "range_without_RPBE": [0.0, 0.2, 0.8]}}}, "in_rev-vdW-DF2": {"apart": {"CpH*": "C to 1 Co (×2); C to 1 Si (×2)", "(Cp)*": "C to 1 Co; C to 1 Si (×3); C to 1 Co and 1 Si", "H*": "H to 1 Co and 1 Si"}, "along_the_path": {"before": {"eV_against_the_top_on_the_structures_mesh": -0.82, "parting_C7–H9_Å": 1.11, "bonded": "C to 1 Si (×4)"}, "top": {"eV_against_the_top_on_the_structures_mesh": 0.0, "parting_C7–H9_Å": 1.7, "bonded": "C to 1 Si (×4); C to 1 Co; H to 1 Co"}, "after": {"eV_against_the_top_on_the_structures_mesh": -0.44, "parting_C7–H9_Å": 2.62, "bonded": "C to 1 Si (×4); C to 1 Co; H to 1 Co and 1 Si"}}, "at_the_top": {"bonds_to_the_slab_Å": {"C1–Si(s)": [1.96], "C3–Si(s)": [1.97], "C5–Si(s)": [1.94], "C7–Co(s)": [2.15], "H9–Co(s)": [1.5], "C10–Si(s)": [1.94]}, "own_bonds_Å": {"C1–C3": 1.59, "C3–C5": 1.54, "C5–C7": 1.53, "C1–C10": 1.54, "C7–C10": 1.53}, "bader_charge_e": -2.34, "bader_charges_e": {"C1": -0.57, "C3": -0.57, "C5": -0.56, "C7": -0.11, "C10": -0.56}, "work_function_eV": {"clean": 5.09, "with_it": 4.49}, "d_band_centre_of_the_bonded_atoms_when_clean_eV": -1.17, "largest_move_of_a_slab_atom_Å": 0.55, "wavenumbers_cm-1": "866i 183 247 292 372 392 442 485 600 605 675 700 825 855 903 971 986 1005 1026 1054 1067 1091 1156 1163 1211 1223 1239 1985 2922 2938 2953 2959 2976", "structure_Å": "C1 0.00 0.00 1.54; H2 -0.43 -0.51 2.42; C3 -0.52 1.50 1.53; H4 -1.16 1.64 2.42; C5 0.73 2.40 1.63; H6 0.63 3.18 2.40; C7 1.95 1.51 1.89; H8 2.39 1.68 2.88; H9 3.59 1.70 1.50; C10 1.54 0.06 1.65; H11 1.93 -0.63 2.42; Si(s) -0.48 -1.12 0.00; Si(s) -1.61 2.07 0.00; Si(s) 1.09 3.27 -0.06; Co(s) 3.07 1.95 0.12; Si(s) 2.37 -0.36 -0.05"}}, "notes": ["No barrier was sought between the gas and its adsorbed state."], "run_times": ["a search for a fragment's poses with the learned potential PET-MAD (101 atoms): 640 s on 16 vCPUs (Intel Xeon).", "a search for a step's saddles with the learned potential PET-MAD (101 atoms): 742 s on 16 vCPUs (AMD EPYC).", "rev-vdW-DF2 search for a saddle and its ends in our DFT code, with the learned potential PET-MAD choosing the steps (101 atoms): 488 s on 16 vCPUs (AMD EPYC).", "rev-vdW-DF2 relaxation of a slab in our DFT code (90 atoms): 25 s on 16 vCPUs (AMD EPYC).", "rev-vdW-DF2 single point on a slab in our DFT code, with a search for lower electronic states, 3 runs (90 to 101 atoms): 59 to 856 s each on 16 vCPUs (AMD EPYC, Intel Xeon).", "r²SCAN+rVV10 single point on a slab in our DFT code, with a search for lower electronic states, 2 runs (90 to 101 atoms): 132 to 172 s each on 16 vCPUs (AMD EPYC).", "optB88-vdW single point on a slab in our DFT code, with a search for lower electronic states, 2 runs (90 to 101 atoms): 82 to 154 s each on 16 vCPUs (Intel Xeon).", "RPBE single point on a slab in our DFT code, with a search for lower electronic states, 2 runs (90 to 101 atoms): 38 to 95 s each on 16 vCPUs (AMD EPYC, Intel Xeon).", "searches for saddles and their ends with a learned potential, and not DFT (101 atoms): 13 s on one shared H100.", "rev-vdW-DF2 force constants of an adsorbate by finite differences in our DFT code, 2 runs (101 atoms): 1,212 to 1,417 s each on 16 vCPUs (Intel Xeon)."]}